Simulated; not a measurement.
{"formula": "SnO2", "space_group": "P4_2/mnm", "property": "point defect", "of": {"defect": "Pb on Sn's site"}, "method": {"name": "r²SCAN supercell at one k-point, searched from several starting structures in PBEsol, corrected for its size, and set against HSE06's band edges, with the energies of the states that are stable or nearly so from a larger supercell of 144 atoms", "program": "VASP 6.6.1, with our DFT code for the band edges and the permittivity, and pydefect 0.10.1 for the correction", "known_error": "This sort of defect wasn't checked systematically, but donors' levels deeper than 0.1 eV were 0.4 eV from measured ones on average, and anion vacancies' 0.6 eV; formation energies were 0.5 eV off for Schottky and Frenkel pairs, nearly all in halides, and a like calculation of neutral oxygen vacancies was 0.8 eV off; those tests had no larger supercell."}, "notes": ["Charges from +2 to −2 were calculated, in a supercell of 72 atoms whose images lie 9.5 Å apart. There, at one mean-value k-point, away from Γ, VASP relaxed 19 defect structures with PBEsol, and then, with r²SCAN, the best at each charge that the defect held. A relaxation stops, often at its first step in the second functional, once it is predicted to gain under 4 meV more in the first or 8 meV in the second, and that gain is counted. One that runs out of steps may have up to 50 meV left. The size correction (after Kumagai and Oba) uses a static permittivity of 9.6 to 11.9 by axis.", "Spin–orbit coupling is left out, and could move a level in the 6p shell of Pb by half an eV or more, though hardly one in its 6s shell.", "O₂ is taken as no richer than at 1000 K and 1 bar, and all else is at 0 K.", "The remaining notes are on the crystal's structure and ground state.", "The gap of an oxide of Zn, Cd, In or tetravalent Sn in r²SCAN is often half the real one."], "caution": "Some of these results are doubtful; see the notes after them.", "values": {"host_band_gap_eV": 2.84, "stable_charges": [0], "transition_levels": [], "formation_energy_with_fermi_level_at_valence_band_top_eV": {"0": 1.01}, "formation_energy_with_fermi_level_in_mid_gap_eV": 1.01, "growth_for_these_energies": {"favours_the_defect": "most", "chemical_potentials_from_elements_at_0_K_eV": {"Pb": -1.48, "Sn": -3.41}, "in_equilibrium_with": ["O₂ gas at 1000 K and 1 bar", "solid Pb₂SnO₄ from the Materials Project"]}}, "structure": {"cell": {"a": 4.76, "c": 3.201}, "sites": [["Sn", "2a", 0, 0, 0], ["O", "4f", 0.3059, 0.3059, 0]], "relaxed_in": "r²SCAN", "starting_structure": "a measured one from the Crystallography Open Database"}, "ground_state": {"method": "r²SCAN", "program": "our DFT code", "energy_above_hull_meV_per_atom": 0, "magnetic_order": "none"}, "notes_on_the_results": {"notes": ["Aligned by the mean electrostatic potential, HSE06's valence-band top lies 0.90 eV below r²SCAN's, and its conduction-band bottom 0.15 eV above r²SCAN's, whose gap is 1.80 eV with the supercell's settings. These values leave out spin–orbit coupling, which hardly changes the ground state's gap. Unless it is said below, a deep level stays put while those edges move, so its depth changes by that edge's shift.", "With r²SCAN, VASP also relaxed the states that are stable or nearly so in a larger supercell, of 144 atoms whose images lie 13.5 Å apart, and corrected them likewise. That changed their energies by −0.01 eV at +1 with the hole trapped and 0.00 eV at 0. The results include those changes, while the structures and any other state's energy are the first cell's. Counting from the valence-band top, the first cell alone gave (+1/0) at 0.05 eV. Not all of that is settled.", "At a charge of 0, it has 6 O at 2.15 Å, where Sn had 6 O at 2.06 Å. At a charge of +1 the defect has the localised hole. 57% of its orbital is on one O. The O's 2 bonds to Sn, of 2.04 Å, lengthen by 0.07 Å, and its bond to Pb, of 2.13 Å, lengthens by 0.08 Å.", "These further numbers aren't settled. The distortion that traps the hole costs 0.62 eV, so that its light would peak at 2.16 eV.", "A hole traps itself beside it by 0.06 eV, and in the perfect crystal by 0.19 eV, so the defect hardly binds it, and the energy and levels at a charge of +1 aren't counted.", "These numbers aren't settled, and are only for information. With the Fermi level at the valence-band top, the formation energy came out at 1.76 eV at a charge of +2 and 0.95 eV at +1. A localised carrier's energy is from an orbital of the distorted cell without it, and moves with its band edge from r²SCAN to HSE06. Counted from the valence-band top, the runs put the level (+1/0) at 0.06 eV.", "In GaN, two holes that spread as far over their neighbours as this one still came out about 0.2 eV too deep in the larger supercell. An electron that might trap itself beside it wasn't sought. Only the nearest neighbours are listed, so longer bonds may be left out. HSE06 often makes so wide a gap too narrow, by a few tenths of an eV or, in the widest, by over 2 eV, so levels may lie further from one edge or both than is given, and one just inside the true gap may be missed. The edges' error also passes into the formation energies of charged states, and of those with a shallow or localised carrier.", "The functionals r²SCAN and HSE06 agree that this defect stays neutral, with no donor or acceptor level. Further charges may be stable in HSE06. The defect has no settled list of charges in DD-RSH-CAM. No level has a value in two of them. These results aren't independent: each hybrid starts from r²SCAN's structures and spins and tries no other charge, and r²SCAN takes HSE06's band edges.", "Across a series of dopants on Sn's site in this crystal, r²SCAN, HSE06 and DD-RSH-CAM only partly agree on the trend of the levels that all three give as values. Among 12 dopants, 15 pairs of those levels have the same charges and lie at least 5% of the gap apart in some functional, and all three put 10 of these pairs in the same order. That leaves out any level that one of them doesn't settle, on which they may agree less. On whether a dopant can turn positive, negative, both or neither anywhere in the gap, they agree for 8 of the 12 whose stable charges all three give."]}, "run_times": {"this_property": ["Our DFT code, r²SCAN single point (6 atoms, 175 k-points): 2 s on 4 vCPUs (AMD EPYC).", "Our DFT code, HSE06 single point (6 atoms, 175 k-points): 9 s on 16 vCPUs (AMD EPYC).", "Our DFT code, r²SCAN single point with band energies (6 atoms, 250 k-points, bands at 4 k-points): 5 s on 4 vCPUs (AMD EPYC).", "Our DFT code, r²SCAN DFPT Γ-point phonons, permittivity and Born charges with their ground state (6 atoms, 192 k-points, further k-points of its own for the field's response): 4 s on one H100 GPU.", "pydefect, finite-size charge corrections, 21 runs: 2 to 6 s each on 4 vCPUs (AMD EPYC), summing to 65 s.", "Its runs, timed or not, include those on the perfect crystal, and any on an element, but not those behind its hull of competing phases."]}}